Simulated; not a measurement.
{"formula": "La4Y3ScSe8", "space_group": "R-3m", "property": "electric field gradients and quadrupole couplings", "method": {"name": "r²SCAN+rVV10", "program": "dft", "known_error": "In our tests on 74 crystals, 83 quadrupole couplings of various elements lay typically 10% from the measured ones, and within 25% four times in five, though small ones can be far off."}, "notes": ["The gradients are for atoms at rest. Vzz is the tensor's principal value of largest size. A coupling is the size of eQVzz/h, for the isotope's tabulated quadrupole moment Q (Stone, IAEA, INDC(NDS)-0833, 2021). A site's number counts its element's sites in the structure's order."], "caution": "Some of these results are doubtful; see the notes after them.", "structure": {"cell": {"a": 8.214, "c": 20.808}, "sites": [["La", "3a", 0, 0, 0], ["La", "9e", 0.5, 0, 0], ["Y", "9d", 0.5, 0, 0.5], ["Sc", "3b", 0, 0, 0.5], ["Se", "6c", 0, 0, 0.2433], ["Se", "18h", 0.1629, 0.8371, 0.575]], "relaxed_in": "r²SCAN+rVV10", "starting_structure": "a calculated one from the Alexandria database"}, "values": {"sites": {"La1": {"Vzz_1e21_V_per_m2": -1.95, "asymmetry": 0.0, "isotope": "139La", "quadrupole_coupling_size_MHz": 9.72, "highest_NQR_line_MHz": 2.08}, "La2": {"Vzz_1e21_V_per_m2": -2.78, "asymmetry": 0.17, "isotope": "139La", "quadrupole_coupling_size_MHz": 13.8, "highest_NQR_line_MHz": 2.96}, "Y": {"Vzz_1e21_V_per_m2": 0.34, "asymmetry": 0.52}, "Sc": {"Vzz_1e21_V_per_m2": -0.15, "asymmetry": 0.0, "Vzz_axis": "along c", "isotope": "45Sc", "quadrupole_coupling_size_MHz": 0.817, "highest_NQR_line_MHz": 0.175}, "Se1": {"Vzz_1e21_V_per_m2": 0.28, "asymmetry": 0.0}, "Se2": {"Vzz_1e21_V_per_m2": 2.53, "asymmetry": 0.1}}}, "ground_state": {"method": "r²SCAN+rVV10", "program": "dft", "energy_above_hull_meV_per_atom": 15, "magnetic_order": "none"}, "notes_on_the_results": {"notes": ["At Sc, a coarser mesh of k-points changes the gradient by 15%.", "At La1, La2, Y, Se1 and Se2, a coarser mesh of k-points may change the gradient by up to a quarter, or by 0.04 × 10²¹ V/m² where it is small."]}, "run_times": {"this_property": ["r²SCAN+rVV10 single point with electric field gradients, 2 runs (16 atoms): 13 s (6×6×6 k-mesh) and 23 s (8×8×8 k-mesh) on 16 vCPUs (AMD EPYC)."]}}